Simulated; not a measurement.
{"material": "amorphous SiO₂/largely crystalline HfO₂ with an oxide layer of 50% Mo and 50% Zr", "family": "dipole layers between amorphous silica and largely crystalline hafnia", "design": {"dopant": "Zr", "codopant": "Mo", "share": 50}, "added_cations_1e14_per_cm2": {"Mo": 3.63, "Zr": 3.63}, "method": "Learned potentials made this structure. NEP89 quenched the two films, and PET-MAD relaxed them, and then, with every mass set to 25 u, melted the middle of the stack at 5000 K, held it at 3200 K for 4.5 ps, cooled it to 1400 K in 9 ps and then to 100 K, and relaxed it. r²SCAN at 500 eV (PAW, Γ point, dipole correction) then relaxed it for up to 12 steps, towards 0.12 eV/Å. Atoms tagged 0 stayed where the potentials put them, and those tagged 2 moved as one body. The undoped stacks' and crystalline oxides' values were calculated beforehand in the DFT code, with the same PAW files. A threshold shift is the vacuum step of a blank, which is the same stack with a layer of HfO₂, less this stack's.", "check_against_measurements": "This method missed its check: for six elements, differences between mean shifts were 0.32 V off, where 0.25 was allowed and predicting no change gives 0.44. That supports a large change's direction, and not its size. The other quantities are unchecked. No measured shift was compared for Mo. No measured shift was compared for Zr.", "limits": "There is no silicon channel, gate metal or fixed charge, and the layer was put at the interface by hand. The potentials have no explicit long-range electrostatics. PET-MAD's energies favour large dipoles more than r²SCAN's do, so it probably exaggerates differences between layers. The slab's free faces can set its gap. The melt's height is fixed by an assumed volume for each oxide, which the added thickness mostly repeats.", "note": "This is one small glass. Its step scatters from glass to glass by 0.6 to 1.2 V, depending on the layer, so only the mean of many is a prediction. A state's shares are as the DFT code divides it among the atoms, and another division would give other shares.", "zero_of_the_shifts": "The blank only adds HfO₂ to HfO₂, which should shift nothing, yet its vacuum step lies 0.26 ± 0.05 V from that of the stack with no layer, for an unknown cause. So the zero of these shifts is unsure by about that much, and those from the blank were mostly more negative than the measured ones. This layer's mean shift is negative from the blank and positive from the stack with no layer, so the calculation doesn't show which way it moves a threshold.", "threshold_shift_of_all_cells_V": {"mean": -0.153, "standard_error": 0.071, "cells": 123, "mean_from_the_stack_with_no_layer": 0.115}, "r2SCAN": {"vacuum_step_hafnia_less_silica_eV": -1.999, "slab_gap_eV": 2.678, "highest_filled_state_shares": {"Si": 0.06, "O": 0.94, "Hf": 0.0, "Mo": 0.0, "Zr": 0.0}, "lowest_empty_state_shares": {"Si": 0.0, "O": 0.37, "Hf": 0.04, "Mo": 0.57, "Zr": 0.02}, "threshold_shift_V": 0.455, "largest_force_left_eV_per_angstrom": 0.091, "dopants": {"Mo": {"effective_coordination_number": 3.93, "oxygen_bond_angstrom": 1.788, "share_of_its_oxygens_on_Si": 0.12, "share_of_its_oxygens_on_Hf": 0.41}, "Zr": {"effective_coordination_number": 5.08, "oxygen_bond_angstrom": 2.079, "share_of_its_oxygens_on_Si": 0.41, "share_of_its_oxygens_on_Hf": 0.35}}, "Si_O_Si_bridges": 41, "oxygens_on_one_Si": 13, "O_O_bonds": 0}, "structure_from_the_learned_potentials": {"cell_angstrom": [10.5, 10.5, 30.0], "elements": "Si O Si Si Si O O O O Si O O Si O O O O O Si O O Si O O Si Si O Si O Si O O O O Si O O Si O Si O O O Si Si O Si Si Si O Si O O O Si O O O O O O O O Si O O O O O Si O O Hf O Hf O O O O O O Hf O O O Hf Hf O Hf O O Hf Hf Hf O O Hf O Hf O O Hf Hf Hf O Hf O O O Hf O O Hf Hf Hf O O O O O O Hf O O Hf O O O O O O O O O O Hf O O Hf Hf O O O O Mo O O Zr O O O Zr O O O Zr O O O O O O Zr O Mo O O O O O Mo Mo", "tags": "0000100111000100000111001101100111011011100001101100001110011011110010002212121222122121222221112111211221222211221221211221112222211111121111111111111111111111111111111111", "positions_angstrom": [[8.664, 9.329, 6.253], [10.185, 8.838, 6.192], [7.684, 6.596, 6.106], [7.259, 2.282, 8.532], [7.435, 8.309, 13.434], [2.057, 10.131, 6.174], [5.978, 1.662, 7.738], [2.61, 5.438, 11.128], [4.145, 7.402, 11.944], [2.719, 2.316, 9.174], [9.453, 3.037, 5.259], [3.985, 9.291, 7.649], [4.941, 5.082, 6.279], [10.017, 10.251, 9.484], [10.035, 4.465, 7.508], [1.264, 8.725, 8.238], [8.048, 9.364, 7.773], [1.68, 3.224, 8.306], [7.469, 8.053, 8.573], [4.386, 9.881, 12.831], [3.562, 7.295, 9.408], [3.838, 0.498, 13.854], [6.226, 5.941, 5.763], [8.746, 0.332, 5.643], [5.204, 4.34, 9.226], [3.82, 6.383, 10.74], [8.416, 2.32, 7.417], [8.499, 10.274, 10.144], [4.071, 3.183, 9.436], [5.539, 1.998, 6.193], [4.389, 0.881, 5.922], [6.554, 5.414, 16.813], [1.375, 8.859, 11.002], [7.707, 1.095, 9.584], [3.386, 0.126, 6.964], [2.104, 1.661, 10.539], [0.425, 4.881, 9.954], [2.026, 5.938, 6.127], [7.303, 9.757, 14.123], [4.956, 8.794, 11.814], [6.706, 3.658, 9.187], [6.88, 1.986, 5.27], [7.811, 8.13, 5.505], [4.512, 8.522, 8.951], [0.859, 4.606, 8.422], [1.277, 3.456, 12.136], [1.703, 1.9, 12.13], [1.22, 8.806, 6.616], [1.119, 4.915, 11.444], [5.1, 5.399, 10.441], [9.922, 4.499, 5.88], [8.8, 5.603, 5.484], [1.813, 5.718, 7.728], [5.887, 7.891, 8.432], [9.411, 1.045, 17.069], [0.352, 5.862, 12.475], [6.487, 8.368, 12.138], [4.932, 5.23, 7.883], [3.539, 5.602, 5.661], [6.759, 3.812, 14.348], [3.05, 1.653, 13.039], [0.9, 5.006, 5.363], [4.834, 9.392, 10.292], [0.771, 9.267, 9.669], [7.966, 8.679, 9.999], [8.591, 10.499, 11.73], [4.967, 3.49, 5.969], [1.839, 7.519, 5.874], [9.195, 0.116, 15.775], [8.409, 1.913, 5.846], [7.998, 6.759, 7.721], [3.024, 1.074, 8.207], [6.182, 5.294, 23.215], [7.294, 3.544, 22.924], [4.711, 10.334, 20.646], [10.015, 0.042, 22.727], [8.65, 7.282, 18.513], [7.625, 1.795, 24.738], [9.891, 7.861, 15.8], [4.816, 1.792, 24.69], [10.014, 3.537, 22.723], [3.518, 0.041, 24.313], [0.762, 7.222, 19.125], [2.046, 0.041, 22.921], [7.296, 0.046, 22.925], [1.875, 8.947, 19.374], [0.931, 1.791, 23.204], [6.04, 5.229, 21.078], [0.932, 8.791, 23.206], [2.374, 8.792, 24.736], [2.373, 1.794, 24.73], [8.77, 3.542, 24.311], [0.932, 5.29, 23.205], [9.872, 3.726, 20.562], [5.92, 8.742, 21.179], [0.746, 8.841, 21.109], [6.183, 8.796, 23.213], [4.239, 8.117, 15.707], [9.872, 7.1, 20.603], [8.638, 5.555, 20.473], [4.766, 0.044, 22.73], [4.891, 6.951, 20.62], [10.294, 3.685, 16.783], [8.77, 0.044, 24.313], [7.627, 5.293, 24.741], [1.617, 1.74, 18.98], [10.068, 1.792, 24.683], [4.817, 5.293, 24.689], [2.045, 7.041, 22.923], [6.18, 1.795, 23.214], [6.889, 7.145, 14.409], [0.499, 3.528, 18.821], [3.519, 7.041, 24.315], [3.516, 3.541, 24.314], [9.721, 0.095, 20.608], [10.013, 7.04, 22.723], [4.816, 8.791, 24.686], [4.755, 5.538, 14.683], [2.373, 5.291, 24.735], [0.642, 1.894, 20.909], [5.625, 1.82, 20.96], [8.772, 7.042, 24.314], [7.626, 8.798, 24.74], [8.453, 1.595, 20.854], [4.563, 3.849, 20.647], [3.55, 5.503, 20.452], [4.765, 7.042, 22.73], [10.068, 5.29, 24.68], [4.765, 3.542, 22.731], [2.045, 3.543, 22.918], [10.068, 8.787, 24.682], [8.625, 0.506, 18.447], [8.656, 8.913, 20.419], [6.858, 9.433, 16.913], [2.908, 0.327, 19.918], [7.244, 8.802, 18.739], [0.53, 5.306, 21.135], [7.294, 7.045, 22.93], [7.084, 1.867, 19.362], [7.485, 5.364, 18.749], [3.319, 2.953, 19.268], [9.109, 5.107, 17.533], [6.009, 1.717, 17.314], [3.136, 1.348, 17.418], [2.635, 8.591, 15.572], [5.039, 0.906, 14.84], [4.044, 3.736, 16.466], [6.842, 0.467, 15.661], [8.228, 3.509, 19.3], [6.163, 7.074, 19.034], [6.12, 10.461, 19.276], [10.257, 6.635, 14.197], [10.251, 3.174, 14.723], [0.598, 5.434, 16.021], [2.655, 10.248, 14.779], [9.367, 0.063, 13.502], [8.084, 1.644, 14.042], [8.918, 3.566, 12.235], [9.07, 8.21, 13.26], [1.787, 7.489, 14.496], [1.914, 8.564, 17.256], [8.715, 5.296, 14.487], [10.314, 6.818, 17.315], [3.701, 8.471, 19.99], [6.383, 5.472, 15.042], [8.611, 2.454, 16.747], [5.726, 3.613, 18.943], [0.55, 10.44, 19.058], [0.514, 0.964, 12.762], [0.445, 1.636, 17.186], [4.4, 2.586, 17.625], [8.672, 3.43, 13.887]]}, "structure_after_r2SCAN": {"cell_angstrom": [10.5, 10.5, 30.0], "elements": "Si O Si Si Si O O O O Si O O Si O O O O O Si O O Si O O Si Si O Si O Si O O O O Si O O Si O Si O O O Si Si O Si Si Si O Si O O O Si O O O O O O O O Si O O O O O Si O O Hf O Hf O O O O O O Hf O O O Hf Hf O Hf O O Hf Hf Hf O O Hf O Hf O O Hf Hf Hf O Hf O O O Hf O O Hf Hf Hf O O O O O O Hf O O Hf O O O O O O O O O O Hf O O Hf Hf O O O O Mo O O Zr O O O Zr O O O Zr O O O O O O Zr O Mo O O O O O Mo Mo", "tags": "0000100111000100000111001101100111011011100001101100001110011011110010002212121222122121222221112111211221222211221221211221112222211111121111111111111111111111111111111111", "positions_angstrom": [[8.664, 9.329, 6.253], [10.185, 8.838, 6.192], [7.684, 6.596, 6.106], [7.259, 2.282, 8.532], [7.39, 8.691, 13.466], [2.057, 10.131, 6.174], [5.978, 1.662, 7.738], [2.651, 5.478, 11.146], [4.162, 7.504, 11.916], [2.736, 2.335, 9.153], [9.453, 3.037, 5.259], [3.985, 9.291, 7.649], [4.941, 5.082, 6.279], [10.016, 10.26, 9.426], [10.035, 4.465, 7.508], [1.264, 8.725, 8.238], [8.048, 9.364, 7.773], [1.68, 3.224, 8.306], [7.469, 8.053, 8.573], [4.26, 10.053, 12.761], [3.566, 7.302, 9.41], [3.89, 0.805, 13.704], [6.226, 5.941, 5.763], [8.746, 0.332, 5.643], [5.213, 4.358, 9.232], [3.858, 6.426, 10.755], [8.416, 2.32, 7.417], [8.518, 10.298, 10.131], [4.079, 3.203, 9.436], [5.539, 1.998, 6.193], [4.389, 0.881, 5.922], [6.28, 5.832, 16.596], [1.354, 8.899, 10.998], [7.694, 1.1, 9.58], [3.386, 0.126, 6.964], [2.071, 1.739, 10.512], [0.433, 4.976, 9.926], [2.026, 5.938, 6.127], [7.402, 10.174, 14.089], [4.883, 8.943, 11.79], [6.707, 3.662, 9.187], [6.88, 1.986, 5.27], [7.811, 8.13, 5.505], [4.512, 8.522, 8.951], [0.859, 4.606, 8.422], [1.179, 3.591, 12.089], [1.705, 2.073, 12.076], [1.22, 8.806, 6.616], [1.123, 5.048, 11.4], [5.126, 5.428, 10.448], [9.922, 4.499, 5.88], [8.8, 5.603, 5.484], [1.813, 5.718, 7.728], [5.887, 7.891, 8.432], [9.367, 1.702, 16.904], [0.38, 6.079, 12.37], [6.415, 8.656, 12.201], [4.932, 5.23, 7.883], [3.539, 5.602, 5.661], [6.869, 4.064, 14.302], [3.106, 1.951, 12.905], [0.9, 5.006, 5.363], [4.794, 9.466, 10.248], [0.765, 9.287, 9.652], [7.954, 8.703, 10.007], [8.721, 10.62, 11.688], [4.967, 3.49, 5.969], [1.839, 7.519, 5.874], [9.243, 0.629, 15.741], [8.409, 1.913, 5.846], [7.998, 6.759, 7.721], [3.024, 1.074, 8.207], [5.955, 6.082, 22.95], [7.067, 4.332, 22.66], [4.518, 11.122, 20.385], [9.788, 0.829, 22.462], [8.451, 8.062, 18.247], [7.397, 2.583, 24.474], [9.925, 8.551, 15.412], [4.588, 2.579, 24.426], [9.787, 4.325, 22.458], [3.291, 0.829, 24.049], [0.522, 7.975, 18.895], [1.819, 0.828, 22.657], [7.068, 0.834, 22.66], [1.674, 9.679, 19.118], [0.703, 2.579, 22.939], [5.825, 6.012, 20.828], [0.705, 9.579, 22.942], [2.147, 9.58, 24.472], [2.146, 2.582, 24.465], [8.543, 4.329, 24.047], [0.705, 6.078, 22.94], [9.661, 4.492, 20.285], [5.741, 9.513, 20.883], [0.541, 9.626, 20.84], [5.956, 9.583, 22.948], [4.125, 8.297, 15.668], [9.639, 7.857, 20.348], [8.429, 6.288, 20.174], [4.539, 0.832, 22.466], [4.673, 7.716, 20.348], [10.068, 4.424, 16.591], [8.542, 0.831, 24.049], [7.399, 6.08, 24.476], [1.495, 2.521, 18.738], [9.841, 2.58, 24.418], [4.589, 6.081, 24.425], [1.817, 7.829, 22.658], [5.953, 2.582, 22.949], [6.902, 7.667, 14.611], [0.324, 4.329, 18.583], [3.291, 7.828, 24.05], [3.289, 4.329, 24.049], [9.552, 0.898, 20.318], [9.786, 7.828, 22.458], [4.589, 9.579, 24.422], [5.004, 5.861, 14.069], [2.146, 6.079, 24.471], [0.462, 2.648, 20.642], [5.444, 2.599, 20.735], [8.545, 7.83, 24.05], [7.399, 9.586, 24.476], [8.289, 2.442, 20.628], [4.364, 4.624, 20.39], [3.346, 6.274, 20.174], [4.538, 7.83, 22.465], [9.841, 6.077, 24.415], [4.538, 4.329, 22.467], [1.818, 4.331, 22.654], [9.841, 9.574, 24.418], [8.531, 1.326, 18.312], [8.468, 9.702, 20.179], [6.784, 10.224, 16.77], [2.711, 1.088, 19.682], [7.024, 9.538, 18.582], [0.302, 6.085, 20.881], [7.067, 7.833, 22.666], [6.914, 2.647, 19.134], [7.278, 6.109, 18.436], [3.156, 3.725, 19.007], [8.868, 5.92, 17.17], [5.874, 2.492, 17.022], [2.998, 2.116, 17.169], [2.6, 8.95, 15.416], [5.149, 1.344, 14.524], [3.877, 4.481, 16.188], [6.901, 1.176, 15.441], [8.096, 4.256, 18.903], [5.951, 7.798, 18.754], [5.938, 11.27, 19.031], [10.249, 7.022, 13.961], [10.249, 3.875, 14.542], [0.457, 6.123, 15.86], [2.803, 10.65, 14.778], [9.447, 0.234, 13.49], [8.276, 1.974, 13.795], [8.848, 4.021, 12.021], [8.971, 8.442, 13.091], [1.762, 7.964, 14.232], [1.753, 9.076, 17.042], [8.544, 5.781, 14.212], [10.126, 7.62, 17.044], [3.512, 9.258, 19.731], [6.493, 5.851, 14.827], [8.475, 3.009, 16.389], [5.556, 4.348, 18.724], [0.401, 11.188, 18.753], [0.602, 1.12, 12.8], [0.329, 2.438, 16.986], [4.271, 3.344, 17.349], [8.672, 3.793, 13.673]]}, "run_times": ["melt and quench of 2 cells with the learned potential PET-MAD, 64 runs (172 atoms): 2,144 to 6,633 s each on 4 vCPUs (AMD EPYC, Intel Xeon).", "r²SCAN relaxation, 127 runs (172 atoms): 118 to 975 s each on 16 vCPUs (AMD EPYC, Intel Xeon).", "HSE06 single point, 4 runs (172 atoms): 532 to 841 s each on 16 vCPUs (AMD EPYC)."]}